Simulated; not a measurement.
{"formula": "Ca2TiO4", "space_group": "I4/mmm", "property": "quasiparticle band gap", "method": {"name": "G₀W₀ from r²SCAN with the DFT code's correction for the incomplete basis, without phonons or spin–orbit coupling", "program": "The DFT code, with the basis correction from", "known_error": "In our tests on 28 compounds of Ti, V or Cr, G₀W₀ from r²SCAN with the basis correction and the self-energy's diagonal alone missed 9 measured band gaps by 0.3 eV on average (by 6% in the median) and by 0.9 at worst, and was too wide in 7 and too narrow in 2. It lay from 0.27 eV below to 2.61 eV above the 19 measured optical gaps, which excitons can lower, and differed from them by 32% in the median. Spin–orbit coupling was included in 24 of those tests."}, "notes": ["Excitons absorb light below this gap: by some tens of meV in a covalent semiconductor, by up to several tenths of an eV in an oxide, and by 1 to 4 eV where molecular ions or separate groups, such as NO₂⁻ or VO₄³⁻, hold them.", "Coordinates of k are in the reciprocal axes of the conventional cell."], "caution": "The crystal's structure or ground state is in some doubt; see the notes after the results.", "structure": {"cell": {"a": 3.817, "c": 11.887}, "sites": [["Ca", "4e", 0, 0, 0.3538], ["Ti", "2a", 0, 0, 0], ["O", "4c", 0, 0.5, 0], ["O", "4e", 0, 0, 0.1657]], "relaxed_in": "r²SCAN", "starting_structure": "a calculated one from the Materials Project"}, "values": {"band_gap_eV": 3.8, "gap_type": "indirect", "valence_top_at": "zone-boundary point k = (0.5, 0.5, 0)", "conduction_bottom_at": "Γ", "least_direct_gap_eV": 4.14, "least_direct_gap_at": "Γ", "numerical_error_eV": 0.25, "quasiparticle_weight_at_valence_top": 0.74, "quasiparticle_weight_at_conduction_bottom": 0.76, "gap_between_the_same_states_in_r²SCAN_eV": 2.35, "gap_between_the_same_states_with_bare_exchange_eV": null}, "ground_state": {"method": "r²SCAN", "program": "dft", "energy_above_hull_meV_per_atom": 43, "band_gap_eV": 2.35, "magnetic_order": "none"}, "notes_on_the_results": {"notes": ["On 75 k-points, with the screening and the empty bands cut off at 100 eV, G₀W₀'s gap is an unconverged 3.86 eV between the final edge states. Extrapolating the mesh, from 32 and 75 points, changes that by −0.01 eV. The DFT code's own correction for the incomplete basis, taken from two further runs on that finer mesh, one without it and one with it and with the program's own choice of bands and screening cutoff, changes it by −0.06 eV. An edge lies between the mesh's points, where the correction is interpolated. The numerical error is about ±0.25 eV, mostly from the basis. The basis's share of that error isn't measured for this crystal, but is taken as 40% of the correction, and at least 0.25 eV.", "An edge lies at a k-point that only the coarser mesh has, so the gap with bare exchange isn't given.", "The compact d levels of Ti converge very slowly with the basis in GW, so where they form a band edge, the gap rests on the DFT code's correction for that basis, and may be off by a few tenths of an eV. Its accuracy isn't established for Ti, where the error may be larger.", "As is usual, this G₀W₀ takes only the self-energy's diagonal, and linearises the quasiparticle equation. The weights Z are from the runs without the basis correction.", "The DFT code gives the quasiparticle levels and their correction for the basis, and our own scripts extrapolate them in k-points and interpolate them onto a denser mesh of k-points.", "The remaining notes are on the crystal's structure and ground state.", "The crystal lies 43 meV per atom above another structure of this formula, one built by analogy with a form of Ca₂GeO₄, in space group Pnma."]}, "run_times": {"this_property": ["G₀W₀@r²SCAN quasiparticle energies with their ground state, 2 runs (7 atoms, 225 bands, 100 eV screening cutoff): 6 s (32 k-points) and 8 s (75 k-points) on 4 vCPUs (AMD EPYC).", "r²SCAN single point with band energies (7 atoms, 100 k-points, bands at 13 k-points): 9 s on 4 vCPUs (Intel Xeon Platinum 8259CL).", "G₀W₀@r²SCAN quasiparticle energies without the basis correction, with their ground state (7 atoms, 75 k-points, 225 bands, 100 eV screening cutoff): 46 s on 4 vCPUs (Intel Xeon).", "G₀W₀@r²SCAN quasiparticle energies with the basis correction, with their ground state (7 atoms, 75 k-points, 164 bands, 101 eV screening cutoff): 37 s on 4 vCPUs (Intel Xeon).", "Together these used 7.1 vCPU-minutes."]}}